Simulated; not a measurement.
{"subject": "Segregation of Cl in place of Ni to the coincidence interface of NiAl(110) with N-terminated wurtzite AlN(000-1)", "series": ["Guests in place of Ni at the coincidence interface of NiAl(110) with N-terminated wurtzite AlN(000-1), in which the guest changes", "Cl in place of Ni at the interfaces of NiAl (CsCl type), in which the other material or the faces that meet changes"], "method": "Plane-wave PAW r²SCAN, at a cutoff of 510 eV, with no spin–orbit coupling, zero-point energy or entropy. The periodic cell has 196 sites and one guest for every 0.93 nm² of the interface, 8.1 Å from its images. Its size is fixed, and its second interface, whose atoms are held, is 14.2 Å away across the NiAl. The learned potential PET-MAD proposed forms at the interface from 66 starts. r²SCAN relaxed 6 of those forms, mostly the likeliest to be lowest. The perfect crystal, in a cell of 128 sites, was searched likewise. Throughout, the perfect crystal included, the guest replaces one Ni atom. It may prefer another sort of site, which isn't compared here. A guest beside a vacancy wasn't tried, and a large one may lie lower there. Nor was it tried on the sites of the AlN or inside that, where it may lie lower. Relaxations ran to 0.015 eV/Å, looser than the program's default, on 4 k-points with a Gaussian smearing of 0.25 eV. Each energy is a single point on 26 k-points, at a smearing of 0.15 eV, with a search for lower electronic states, extrapolated to no smearing. In those the program solves a few k-points and interpolates to the rest, which isn't its default, and the search's trials take a coarser mesh. The other cells' meshes are about as dense. The other methods are such single points on r²SCAN's lowest structures, scaled to their own volume of NiAl: PBEsol (480 eV, lengths × 0.9993) and RPBE (480 eV, lengths × 1.0186). Neighbours are an element's atoms up to 1.25 times as far as its nearest. A Bader charge is left out where the program warned that the basins are ill-defined. A segregation energy is a form's energy less that of the guest's lowest form in the perfect crystal, so a negative one means that the interface binds it. Whether the guest would dissolve or precipitate isn't tested.", "known_errors": "In our tests on 6 cases at interfaces, twice the area moved the lowest segregation energy by 0.04 eV on average (8% of the mean size, and at most 0.11 eV), and the change in the work of separation by 0.07 eV on average (8% of the mean size, and at most 0.18 eV). Harder searches on other potentials found a form over 0.05 eV lower, in the bulk or at the interface, in none of 20 random cases, and on the faces in 4 of 20. None of those tests had a compound wire or SiO2. ", "lab_check": "Too few measurements could be compared to pass or fail our segregation energies at interfaces. Against the only one, a loosely measured enthalpy at Al's interface with Al₂O₃, r²SCAN bound the guest too weakly, by 57% of the measured size.", "clean_interface": {"method": "r²SCAN", "surface_cells_of_wire_and_partner": [8, 11], "angle_between_their_shortest_lattice_vectors_deg": 12.4, "wire_strain_percent": 0, "partner_principal_strains_percent": [3.7, -2.7], "wire_thickness_A": 14.2, "partner_thickness_A": 10.3, "wire_atoms_in_a_full_layer": 16, "wire_atoms_added_at_the_interface": -4, "wires_outer_layers": [{"atoms": 12, "spacing_from_the_partners_first_layer_A": 1.84}], "pairs_across_the_interface": {"Al-Al": {"shortest_A": 2.65, "within_2.9_A": {"pairs_per_nm2": 6.5, "mean_A": 2.77}}, "Al-N": {"shortest_A": 1.88, "within_2.3_A": {"pairs_per_nm2": 7.5, "mean_A": 1.94}}, "Ni-Al": {"shortest_A": 2.72, "within_2.94_A": {"pairs_per_nm2": 5.4, "mean_A": 2.83}}, "Ni-N": {"shortest_A": 1.98, "within_2.34_A": {"pairs_per_nm2": 5.4, "mean_A": 2.03}}}, "work_of_separation_J_m2": 3.96, "parted_face": "The faces keep the interface's own arrangement or number of atoms, so they aren't both perfect.", "work_of_adhesion_against_a_perfect_face_J_m2": 3.44, "work_of_parting_one_layer_within_the_wire_J_m2": 3.42, "found_by": "learned potentials' searches over translations and the number of the wire's formula units, with the lowest forms relaxed in r²SCAN. The orientation and termination were chosen, and the interface was kept sharp.", "antisites": "The clean interface already has Ni on a site of the crystal's Al (2.8 Å from the plane). Sites here are named by their atoms in the clean cell. So a guest or vacancy in such an atom's place is really on the other sublattice, and its binding includes that antisite's removal, while the other element in its place restores the crystal's order."}, "in_the_perfect_crystal": [{"form": "in place of Ni", "r²SCAN": {"site_without_the_guest": {"neighbours": "8 Al at a mean 2.48 Å and 6 Ni at a mean 2.86 Å", "Voronoi_volume_A3": 11.7}, "guest_to_neighbours_A": {"Al": [2.58, 2.58, 2.59, 2.59, 2.59, 2.59, 2.6, 2.6], "Ni": [2.97, 2.97, 2.98, 2.98, 2.99, 2.99]}, "guest_Voronoi_volume_A3": 13.3, "largest_move_of_the_host_A": 0.12, "guest_Bader_charge_e": -1.19}}], "at_the_interface": [{"form": "off its site, 1.4 Å from the plane, with one Ni site (the tightest) left empty 1.7 Å away", "such_places_per_nm2": 1.08, "r²SCAN": {"site_without_the_guest": {"neighbours": "1 N at a mean 2.06 Å, 6 Al at a mean 2.52 Å and 3 Ni at a mean 2.63 Å", "Voronoi_volume_A3": 11.6}, "guest_off_that_site_A": 1.7, "guest_to_neighbours_A": {"Ni": [2.18, 2.27, 2.32], "Al": [2.46, 2.73, 2.84, 2.96], "N": [2.85, 2.88, 3.16]}, "guest_Voronoi_volume_A3": 15.0, "largest_move_of_the_host_A": 1.78, "guest_Bader_charge_e": -0.78, "segregation_energy_eV": -3.6}}, {"form": "off its site, 1.5 Å from the plane, with one Ni site left empty 2.1 Å away", "such_places_per_nm2": 1.08, "r²SCAN": {"site_without_the_guest": {"neighbours": "6 Al at a mean 2.37 Å and 5 Ni at a mean 2.67 Å", "Voronoi_volume_A3": 11.6}, "guest_off_that_site_A": 2.14, "guest_to_neighbours_A": {"Al": [2.23, 2.45], "Ni": [2.3], "N": [2.8, 3.07, 3.16]}, "guest_Voronoi_volume_A3": 17.0, "largest_move_of_the_host_A": 0.28, "guest_Bader_charge_e": -0.96, "segregation_energy_eV": -3.29}}, {"form": "off its site, 1.5 Å from the plane, with one Ni site left empty 2.0 Å away", "such_places_per_nm2": 1.08, "r²SCAN": {"site_without_the_guest": {"neighbours": "7 Al at a mean 2.44 Å and 5 Ni at a mean 2.84 Å", "Voronoi_volume_A3": 12.5}, "guest_off_that_site_A": 1.97, "guest_to_neighbours_A": {"Al": [2.27, 2.4], "Ni": [2.37], "N": [2.88, 2.99, 3.25]}, "guest_Voronoi_volume_A3": 17.5, "largest_move_of_the_host_A": 0.29, "segregation_energy_eV": -3.22}}, {"form": "off its site, 1.4 Å from the plane, with one Ni site left empty 2.1 Å away", "such_places_per_nm2": 1.08, "r²SCAN": {"site_without_the_guest": {"neighbours": "1 N at a mean 1.99 Å, 6 Al at a mean 2.52 Å and 3 Ni at a mean 2.84 Å", "Voronoi_volume_A3": 13.1}, "guest_off_that_site_A": 2.15, "guest_to_neighbours_A": {"Ni": [2.24, 2.47], "Al": [2.28, 2.56, 2.65, 2.83], "N": [2.83, 2.87, 3.05]}, "guest_Voronoi_volume_A3": 16.4, "largest_move_of_the_host_A": 0.6, "guest_Bader_charge_e": -0.9, "segregation_energy_eV": -2.92}}, {"form": "off its site, 1.6 Å from the plane, with one Ni site left empty 1.6 Å away", "such_places_per_nm2": 1.08, "r²SCAN": {"site_without_the_guest": {"neighbours": "7 Al at a mean 2.53 Å and 7 Ni at a mean 2.77 Å", "Voronoi_volume_A3": 12.0}, "guest_off_that_site_A": 1.58, "guest_to_neighbours_A": {"Ni": [2.29, 2.38, 2.52, 2.56], "Al": [2.41, 2.74], "N": [3.01, 3.09, 3.24]}, "guest_Voronoi_volume_A3": 16.1, "largest_move_of_the_host_A": 1.74, "guest_Bader_charge_e": -0.79, "segregation_energy_eV": -2.84}}, {"form": "in place of Ni, 1.1 Å from the plane (the roomiest site)", "such_places_per_nm2": 1.08, "r²SCAN": {"site_without_the_guest": {"neighbours": "1 N at a mean 1.98 Å, 6 Al at a mean 2.64 Å and 3 Ni at a mean 2.83 Å", "Voronoi_volume_A3": 13.5}, "guest_off_that_site_A": 0.99, "guest_to_neighbours_A": {"Al": [2.25, 2.41], "Ni": [2.38], "N": [2.64, 3.07, 3.16]}, "guest_Voronoi_volume_A3": 17.2, "largest_move_of_the_host_A": 0.53, "guest_Bader_charge_e": -0.93, "segregation_energy_eV": -2.75}}], "lowest_form": {"segregation_energy_eV": {"r²SCAN": -3.6, "PBEsol": -3.13, "RPBE": -2.99}, "agreement": "The methods agree on the sign. In r²SCAN, PBEsol and RPBE the interface binds the guest. They span 0.61 eV, or 17% of the largest."}, "cohesion": {"method": "The cell is parted between its two materials by 13 Å of vacuum, with a dipole correction, and relaxed. The change in the work of separation is the guest's energy on the faces less that in its lowest form at the interface (Rice and Wang's measure), so a positive one strengthens it and a negative one embrittles it. This is ideal brittle parting, with no plasticity, and it matters only as far as the guest gathers there. r²SCAN relaxed 7 of the potential's forms on the faces. The two materials stay joined at the cell's second interface.", "lab_check": "This sort missed its lab check, of the sign of a guest's effect on adhesion. With the guest in the lowest form that counted on either face, r²SCAN (in some cases r²SCAN+rVV10) had the right sign in 12 of 13 cases where it lowers a measured adhesion, and in 6 of 11 where it raises one (3 of 11 before we found values on oxides' faces unsound, and stopped counting them). With the guest kept on the wire's face those were 9 of 13 and 9 of 11. Most of the measurements are loose, and a bare face can be far more reactive than a real one.", "doubts": ["Some of these results are doubtful; see the notes after them."], "with_the_guest_on_the_face_of_the_wire": {"form": "1.6 Å beyond the outermost plane of the face of NiAl, with one Ni site left empty 2.8 Å away", "r²SCAN": {"site_without_the_guest": {"neighbours": "5 Al at a mean 2.40 Å and 3 Ni at a mean 2.73 Å"}, "guest_off_that_site_A": 2.78, "guest_to_neighbours_A": {"Al": [2.24, 2.44]}, "largest_move_of_the_host_A": 0.29, "guest_Bader_charge_e": -0.91, "change_in_work_function_eV": -0.2, "segregation_energy_eV": -5.65}, "change_in_work_of_separation_eV_per_guest": {"r²SCAN": -2.05, "PBEsol": -1.84, "RPBE": -2.09}, "at_this_coverage": {"r²SCAN": {"J_m2": -0.35, "percent_of_the_clean_work": -8.9}}, "agreement": "The methods agree on the sign. In r²SCAN, PBEsol and RPBE it lowers the work of this parting, which may not be the easiest. They span 0.25 eV, or 12% of the largest."}, "with_the_guest_on_the_face_of_the_other_material": "No form there counted, so there's no value, though that parting may be the easier one.", "notes_on_the_results": {"doubts": ["A form on the faces that relaxed about 0.3 eV lower isn't counted, since in it the guest and another defect lie apart.", "In r²SCAN, PBEsol and RPBE, on the faces, the cell without the guest is magnetic, and the guest can change its moments.", "The clean NiAl parts more easily within itself, so this isn't where the joint would break, and its own atoms may also gain by staying on the other face."]}}, "structure": {"about": "The lowest form at the interface, relaxed in r²SCAN, in Å, from the guest outwards. The interface is normal to z.", "cell": [[0.0, 8.099, 0.0], [-11.454, 0.0, 0.0], [0.233, -0.344, 24.457]], "atoms": "Cl 0.00 0.00 0.00; Ni -0.01 1.36 -1.69; Ni -1.49 -0.83 -1.50; Ni 1.36 -0.79 -1.71; Al 2.36 -0.52 0.44; Al 0.08 0.43 2.70; Al 0.09 2.82 0.35; N 1.66 -0.75 2.20; N -1.76 -0.05 2.27; Al -2.81 -0.65 0.70; N 0.40 2.25 2.18; Al -0.04 -2.83 -1.53; Al 2.64 1.38 -1.57; Ni -1.25 -3.12 0.47; Al -2.90 1.25 -1.44; Al -0.10 -0.73 -3.58; N -0.59 -2.91 2.32; Ni -1.51 3.29 -1.44; Al 1.19 -2.50 2.74; Al -1.94 -1.79 2.96; Ni 1.45 3.44 -1.46; Ni -1.59 1.25 -3.55; Ni 1.44 1.22 -3.66; Al 2.81 -2.69 -1.57; Ni 3.98 1.38 0.41; Al -2.85 -2.80 -1.46; Ni 4.00 -0.64 -1.39; Al -2.88 3.17 0.54; Al -3.02 1.21 2.93; Al 3.33 -0.26 2.95; Al 2.18 2.62 2.89; N 3.59 1.49 2.39; Ni -4.32 -0.76 -1.36; Al -0.94 3.45 2.91; Al -2.94 -0.79 -3.48; Al 2.82 3.65 0.44; Al 2.83 -0.79 -3.59; N -2.69 2.98 2.41; N 0.11 0.44 4.66; Ni -4.56 1.09 0.47; Al -0.05 3.19 -3.47; Ni 1.34 -2.82 -3.54; Ni -1.49 -2.82 -3.52; N -3.70 -2.16 2.36; Ni -4.18 -2.67 0.44; N 2.59 -3.75 2.19; N -4.74 0.76 2.44; Al 5.29 -0.86 0.55; N 4.71 -1.43 2.31; N 1.17 -2.50 4.69; N -1.96 -1.77 4.83; Al 1.48 -0.75 5.31; Ni 4.22 3.35 -1.44; Al -1.62 0.00 5.35; Al 2.83 3.29 -3.54; Al -2.95 3.27 -3.48; Ni -4.36 3.30 -1.37; Ni 4.24 1.25 -3.50; Al -0.07 1.21 -5.57; Ni -4.38 1.22 -3.45; Al 0.44 2.19 5.34; Ni 1.38 -0.83 -5.57; Ni -1.52 -0.83 -5.54; N -3.00 1.20 4.83; N 3.25 -0.29 4.82; N 2.18 2.66 4.77; Al 5.59 1.26 -1.47; Al -5.03 -0.99 3.01; N -0.92 3.39 4.80; Al 4.30 -3.20 2.85; Al -0.56 -2.94 5.36; Ni 4.30 -2.82 -3.49; Ni -4.36 -2.78 -3.45; Al -0.06 -2.85 -5.54; Al -4.06 -3.92 2.93; Al 2.83 1.20 -5.57; Al -2.93 1.21 -5.53; Al 5.32 1.92 2.93; Al 5.65 -2.74 -1.42; Ni 1.37 3.24 -5.53; Ni -1.50 3.24 -5.51; Al 5.69 3.33 0.53; Al 3.57 1.48 5.38; Al 5.66 -0.78 -3.44; Al -2.67 2.96 5.38; Al 2.85 -2.84 -5.53; Al -2.94 -2.85 -5.52; Al -3.70 -2.20 5.42; Al 2.52 -3.67 5.34; Ni 4.30 -0.82 -5.55; Ni -4.35 -0.81 -5.53; N -5.08 -1.02 4.87; N 4.26 -3.21 4.76; N 5.66 3.69 2.38; Al -4.75 0.76 5.40; Al 4.62 -1.47 5.39; N 1.47 -0.71 7.22; Al 5.69 3.27 -3.47; N -1.64 0.03 7.25; N 5.32 1.93 4.83; N -4.06 -3.95 4.83; N 0.44 2.23 7.25; Al -0.04 -0.86 -7.56; Ni 4.28 3.22 -5.54; Ni -4.34 3.23 -5.53; Ni 1.40 1.17 -7.60; Ni -1.47 1.17 -7.60; Al 0.09 0.47 7.82; N -0.59 -2.91 7.27; Al -5.76 1.20 -5.51; Al 2.84 -0.86 -7.56; Al -2.91 -0.85 -7.55; Ni 1.41 -2.88 -7.54; Al -0.04 3.19 -7.54; Ni -1.49 -2.88 -7.55; N 3.55 1.51 7.27; Al -1.97 -1.72 7.88; Al 1.14 -2.45 7.87; N -2.68 2.99 7.29; Al 3.21 -0.25 7.82; Al -5.76 -2.85 -5.53; N -3.72 -2.16 7.31; N 2.50 -3.65 7.24; Al -3.03 1.22 7.85; Al 2.18 2.70 7.86; Al -0.92 3.43 7.84; Al 5.64 3.69 5.37; Al 2.83 3.20 -7.53; Al -2.90 3.20 -7.55; N 4.60 -1.44 7.28; Ni 4.27 1.18 -7.54; N -4.78 0.78 7.29; Ni -4.34 1.18 -7.54; Ni 4.28 -2.87 -7.59; Ni -4.34 -2.87 -7.59; Al -5.11 -0.97 7.87; Al 4.24 -3.20 7.82; Al -5.76 -0.85 -7.56; Al -4.08 -3.92 7.83; Al 5.30 1.97 7.86; Al -0.01 1.13 -9.63; Ni -1.47 -0.89 -9.55; N 0.08 0.45 9.70; Ni 1.43 -0.91 -9.57; N 5.63 3.72 7.26; Al -0.01 -2.91 -9.57; Al -5.76 3.20 -7.55; Al -2.89 1.14 -9.60; Al 2.83 1.13 -9.62; Ni 1.44 3.16 -9.53; N 1.13 -2.46 9.78; N -2.00 -1.73 9.80; Ni -1.44 3.17 -9.55; N 3.21 -0.28 9.72; N -3.05 1.22 9.74; N 2.20 2.68 9.77; N -0.93 3.41 9.75; Al 2.88 -2.91 -9.62; Al -2.91 -2.90 -9.61; Al 1.47 -0.68 10.35; Ni 4.28 -0.87 -9.57; Ni -4.34 -0.86 -9.55; Al -1.66 0.06 10.40; Al 0.45 2.17 10.32; Al -0.60 -2.94 10.45; Ni 4.26 3.15 -9.52; Ni -4.35 3.18 -9.55; Al -2.70 2.98 10.24; N 4.23 -3.21 9.70; N -5.13 -0.99 9.78; Al 3.56 1.45 10.41; Al -5.77 1.14 -9.59; Al -3.75 -2.21 10.37; N -4.09 -3.94 9.71; N 5.29 1.96 9.77; Al 2.51 -3.65 10.42; Al 4.58 -1.47 10.31; Al -4.79 0.77 10.44; Al -0.03 -0.92 -11.56; Al -5.77 -2.90 -9.67; Ni -1.46 1.11 -11.65; Ni 1.41 1.07 -11.77; Al 0.00 3.15 -11.51; Al -2.88 -0.90 -11.58; Al 2.86 -0.91 -11.59; Ni -1.41 -2.93 -11.56; Ni 1.48 -2.96 -11.60; Al -2.87 3.14 -11.50; Al 2.86 3.14 -11.56; Al 5.61 3.75 10.32; Ni -4.36 1.14 -11.58; Ni 4.24 1.12 -11.63; Ni -4.30 -2.91 -11.74; Ni 4.31 -2.91 -11.85; Al -5.72 -0.89 -11.62; Al -5.76 3.13 -11.54"}, "run_times": ["relaxations with the learned potential PET-MAD, which propose the guest's sites, 3 runs (128 to 196 atoms): 73 to 443 s each on 16 vCPUs (AMD EPYC, Intel Xeon).", "r²SCAN relaxation, 15 runs (128 to 196 atoms): 128 to 1,152 s each on 8 vCPUs (AMD EPYC, Intel Xeon).", "r²SCAN single point, with a search for lower electronic states, in the DFT code (128 atoms): 36 s on one H200.", "r²SCAN single point, with a search for lower electronic states, in the DFT code, 7 runs (128 to 196 atoms): 394 to 932 s each on 16 vCPUs (AMD EPYC, Intel Xeon).", "PBEsol stresses of the perfect crystal, for its lattice, in the DFT code (2 atoms): 5 s on 16 vCPUs (AMD EPYC).", "PBEsol single point, with a search for lower electronic states, in the DFT code, 2 runs (128 to 196 atoms): 133 to 483 s each on 16 vCPUs (AMD EPYC, Intel Xeon).", "PBEsol single point, with a search for lower electronic states, in the DFT code (128 atoms): 19 s on one H200.", "RPBE stresses of the perfect crystal, for its lattice, in the DFT code (2 atoms): 7 s on 16 vCPUs (AMD EPYC).", "RPBE single point, with a search for lower electronic states, in the DFT code, 2 runs (128 to 196 atoms): 75 to 791 s each on 16 vCPUs (AMD EPYC, AMD EPYC 9755).", "RPBE single point, with a search for lower electronic states, in the DFT code, 5 runs (128 to 196 atoms): 23 to 103 s each on one H100.", "r²SCAN single point, with a search for lower electronic states, in the DFT code, 5 runs (196 atoms): 52 to 179 s each on one H100.", "PBEsol single point, with a search for lower electronic states, in the DFT code, 4 runs (196 atoms): 24 to 91 s each on one H100.", "r²SCAN relaxation, 4 runs (196 atoms): 28 to 41 s each on one H100.", "r²SCAN relaxation, 7 runs (196 atoms): 641 to 4,923 s each on 16 vCPUs (AMD EPYC, Intel Xeon)."]}